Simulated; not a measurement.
{"formula": "MgSe", "space_group": "Fm-3m", "property": "Seebeck coefficient against doping and temperature", "of": {"carriers": "electrons"}, "method": {"name": "Boltzmann equation at a constant relaxation time, on HSE06's bands with spin–orbit coupling, as our own script fitted them to its levels and r²SCAN's", "program": "The DFT code and BoltzTraP2 26.3.1"}, "notes": ["BoltzTraP2 interpolated the bands from 182 k-points that symmetry leaves distinct, and misses further points near the edges by about 1 meV.", "Each mass is that of one parabolic band with as many electrons and the same conductivity or Seebeck coefficient.", "While one sign of carrier conducts, the coefficient depends on how the relaxation time changes with energy, and not on its length. The second set of values has scattering in proportion to the density of states, which in doped crystals missed measurements by more, nearly always falling short, and sometimes had the wrong sign.", "The highest power factor is sought among the dopings of 10¹⁷ to 10²¹ per cm³ that give the coefficient the carriers' own sign, and leave the Fermi level within 0.5 eV of the gap.", "Doping only moves the Fermi level in the static crystal's bands, which is crude at 10²¹ per cm³. Phonon drag and polarons are left out, and whether the crystal can be so doped or so heated isn't calculated.", "The remaining notes are on the crystal's structure and ground state.", "A real form can lie above another if it is made at high pressure or temperature. DFT can also misrank two forms, as r²SCAN puts rutile above anatase, and hcp Co above bcc.", "The gap in r²SCAN is typically 20 to 30% too narrow, by our tests."], "caution": "Some of these results are doubtful; see the notes after them.", "values": {"net_doping_per_cm3": [1e+18, 1e+19, 1e+20, 1e+21], "seebeck_coefficient_microvolt_per_K": {"300 K": [-431, -238, -83, null], "600 K": [-522, -325, -145, null], "900 K": [-575, -378, -191, null]}, "seebeck_coefficient_with_scattering_by_density_of_states_microvolt_per_K": {"300 K": [-382, -194, -56, null], "600 K": [-473, -278, -106, null], "900 K": [-525, -328, -145, null]}, "conductivity_over_relaxation_time_1e18_per_ohm_m_s": {"300 K": [0.097, 0.97, 9.4, null], "600 K": [0.094, 0.94, 9.2, null], "900 K": [0.091, 0.91, 8.9, null]}, "fermi_level_above_the_conduction_band_bottom_eV": {"300 K": [-0.06, 0.0, 0.12, null], "600 K": [-0.18, -0.06, 0.1, null], "900 K": [-0.32, -0.14, 0.07, null]}, "conductivity_mass_in_electron_masses": {"300 K": [0.29, 0.29, 0.3, null], "600 K": [0.3, 0.3, 0.31, null], "900 K": [0.31, 0.31, 0.32, null]}, "seebeck_mass_in_electron_masses": {"300 K": [0.62, 0.62, 0.62, null], "600 K": [0.62, 0.62, 0.63, null], "900 K": [0.63, 0.63, 0.64, null]}, "highest_power_factor_over_relaxation_time_1e10_W_per_m_K2_s": {"300 K": 7.0, "600 K": 19, "900 K": 35}, "doping_at_that_power_factor_per_cm3": {"300 K": 4e+19, "600 K": 1e+20, "900 K": 2e+20}, "seebeck_coefficient_at_that_power_factor_microvolt_per_K": {"300 K": -133, "600 K": -133, "900 K": -134}, "gap_of_these_bands_eV": 2.51}, "structure": {"cell": {"a": 5.473}, "sites": [["Mg", "4a", 0, 0, 0], ["Se", "4b", 0.5, 0.5, 0.5]], "relaxed_in": "r²SCAN", "starting_structure": "a measured one from the Crystallography Open Database"}, "ground_state": {"method": "r²SCAN", "program": "dft", "energy_above_hull_meV_per_atom": 11, "magnetic_order": "none"}, "notes_on_the_results": {"notes": ["The bands are r²SCAN's, corrected by a fit to HSE06's own levels at 58 k-points. Near the edges the fit misses a point that is left out of it by about 1 meV, on average.", "The bands have a gap of 2.51 eV, against a gap of 2.34 eV in r²SCAN with spin–orbit coupling.", "Within 0.3 eV of their bottom, the conduction bands have minima at X (3 valleys). Valleys with a barrier of under 15 meV between them count as one.", "A null Seebeck coefficient at one doping is where the Fermi level would lie over 0.5 eV beyond the gap, which wasn't calculated.", "The remaining notes are on the crystal's structure and ground state.", "The crystal lies 11 meV per atom above another structure of this formula, one from the Materials Project in space group P6_3mc."], "on_the_method": {"known_error": "In our only tests with gaps over 1 eV in r²SCAN, on three oxides and TiCoSb, whose gaps reach 2.2 eV, it fell short of all 14 measured coefficients, typically by a third."}}, "run_times": {"this_property": ["r²SCAN+SOC single point with band energies, 5 runs (2 atoms, 6×6×6 k-mesh): from 5 s (bands at 10 k-points) to 9 s (bands at 102 k-points) on 4 vCPUs (AMD EPYC), summing to 31 s.", "Gaussian-process model of a hybrid's correction to the bands, 3 runs: 1 to 2 s each on 4 vCPUs (AMD EPYC), summing to 4 s.", "HSE06+SOC single point with band energies, 2 runs (2 atoms, 5×5×5 k-mesh, light settings): 12 s (bands at 28 k-points) and 13 s (bands at 20 k-points) on 16 vCPUs (AMD EPYC).", "BoltzTraP2, band interpolation and Boltzmann transport (2 atoms, 4 bands, 182 irreducible k-points): 8 s on 4 vCPUs (AMD EPYC).", "BoltzTraP2, band interpolation and search for valleys (2 atoms, 4 bands, 182 irreducible k-points): 5 s on 4 vCPUs (AMD EPYC).", "Together these used 9.9 vCPU-minutes."]}}